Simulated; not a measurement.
{"formula": "VNi5Ga4", "space_group": "P4/mmm", "property": "optical response and colour of a metal", "method": {"name": "r²SCAN", "program": "dft", "known_error": "In our tests on 21 metals, its reflectance near 633 nm missed the measured one by 4 percentage points in the median, but by 19 to 28 in copper, TiN and AuAl₂, and in an earlier test by 38 in VN."}, "notes": ["The spectrum is that of independent particles, without local fields or spin–orbit coupling. The free electrons' damping isn't calculated, but taken as 0.1 eV. The transitions between bands are smeared by 0.1 eV, and their lifetimes, which would smooth peaks and dips, are left out.", "A reflectance is a flat surface's at normal incidence, and the colour is that of its mirror reflection in daylight. They and ε are means over polarisations. The film is free-standing and has that mean ε, and the sunlight is AM1.5G. The sphere is far smaller than the wavelength, and a value for a range is a mean over photon energy.", "These are the figures of the magnetic order that is given, and can change much with that order. The plasma energy and colour can be far off if the moments are false.", "The lowest plasmon is taken as the first energy at which ε₁ rises through zero with an ε₂ under 2, or under 5 if that zero is sharp. The strongest peak of energy loss can lie far higher. Over 8 eV ε₁ often grazes zero, so the plasmon can be many eV wide, and another zero could have counted. Its energy hasn't been tested against measurement.", "The remaining notes are on the crystal's structure and ground state.", "r²SCAN can give a metal moments that are too large, or that the real one lacks, and can choose the wrong order."], "structure": {"cell": {"a": 2.806, "c": 15.2}, "sites": [["V", "1a", 0, 0, 0], ["Ni", "1d", 0.5, 0.5, 0.5], ["Ni", "2h", 0.5, 0.5, 0.1052], ["Ni", "2h", 0.5, 0.5, 0.3023], ["Ga", "2g", 0, 0, 0.2021], ["Ga", "2g", 0, 0, 0.4011]], "relaxed_in": "r²SCAN", "starting_structure": "a calculated one from the Alexandria database"}, "values": {"unscreened_plasma_energy_of_free_electrons_eV": 5.1, "least_unscreened_plasma_energy_over_polarisations_eV": 4.59, "polarisation_of_plasmon_and_onset": "across c", "lowest_plasmon_eV": 15.32, "interband_onset_eV": null, "reflectance_percent": {"450 nm": 45, "550 nm": 45, "633 nm": 52, "650 nm": 52}, "permittivity_at_633_nm": {"ε1": -1.6, "ε2": 15}, "interband_ε2": {"0.5 eV": 77, "0.75 eV": 33, "1 eV": 22, "1.25 eV": 16, "1.5 eV": 14, "2 eV": 14, "3 eV": 11, "5 eV": 9.6}, "plasmonic_quality_−ε1/ε2_at_633_nm": 0.1, "colour_CIELAB": {"L*": 74, "a*": 5, "b*": 2, "C*": 5}, "sunlight_absorbed_by_an_opaque_piece_percent": 42, "daylight_through_a_10_nm_film_percent": 33, "width_of_hyperbolic_range_eV": 0.0, "absorption_of_a_small_sphere_in_water_um2_per_um3": {"400 to 700 nm": 18, "700 to 1350 nm": 7.2}, "mean_interband_ε2_from_800_to_2500_nm": 27}, "ground_state": {"method": "r²SCAN", "program": "dft", "energy_above_hull_meV_per_atom": 53, "magnetic_order": "ferromagnetic"}, "notes_on_the_results": {"notes": ["The free electrons' plasma energy is 5.10 eV (5.3 across c and 4.6 along c). The plasmon is given for light polarised across c, where the crystal conducts best. That polarisation's ε₁ first rises through zero at 1.66 eV, but with an ε₂ of 16 that is too damped to count as a plasmon. The lowest zero that is sharp, or has little loss, is the plasmon at 15.32 eV.", "Up to 8 eV, the mean ε₂ of the transitions between bands has local peaks of 15 at 4.5 eV and 13 at 6.0 eV. For light polarised across c, the ε₂ of the transitions between bands is already over 1 at 0.3 eV, the lowest energy that is looked at, so no onset is given. A clear window, in which it stays under 1 just above the plasmon, is looked for only where the plasmon lies under 5 eV.", "At 633 nm, depending on the polarisation, it reflects 50% across c and 55% along c, a contrast of 5 points.", "The absorption of a small sphere of it in water has no strong, clear peak between 0.5 and 5 eV, but rises to 48 μm² per μm³ by 5 eV. The sphere's plasmon needs ε₁ near −3.5 and a small ε₂.", "From 4.54 eV to 5.17 eV, ε₁ is negative for one polarisation and positive for another, and that is the widest of several such stretches. But to count as hyperbolic it has to be larger in size than ε₂ in both, and no such range is 0.05 eV wide. Within that stretch it comes nearest at 4.72 eV, where ε is −1.9 + 12i across c and 2.5 + 9.0i along c."]}, "run_times": {"this_property": ["r²SCAN single point with independent-particle optics (10 atoms, 784 k-points, 150 bands, k·p interpolation between the k-points, spin-polarised): 4.3 min on 16 vCPUs (Intel Xeon)."]}}